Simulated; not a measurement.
{"series": "on amorphous Ta₂O₅ with 4.7 OH per nm²: first MCl₄ binds at O–H and loses Cl as HCl; and in this step the grafted group loses Cl as HCl to another O–H", "what_changes": "the central atom M", "about": "These values are gathered from the members' own records, and the series may have further members that aren't given here. A pair of members is compared in the methods that have both. The methods disagree on it if two put it in opposite orders, each by more than any stated margin, and it's otherwise too close to tell if one is within that margin. Signs are counted likewise. A percentage is null where the mean size is within the margin. Agreement between methods doesn't show that they're right.", "quantities": [{"quantity": "the barrier from the lowest earlier minimum on the surface to the saddle, in eV", "methods_and_checks": ["Plane-wave PAW DFT on slabs in the DFT code, with no zero-point terms. A learned potential proposed the structures, r²SCAN+rVV10 converged them, and any other method is a single point on those. This sort of step missed our check against measurements. Against 4 measured apparent activation energies, of silanes with silica's OH and of water with Al–CH₃, with zero-point terms added, r²SCAN+rVV10 was off by 0.27 eV on average (31% of their mean size), and too low in 2. On the same structures the error was 0.26 eV (30%) in HSE06-D3(BJ), 0.28 eV (33%) in rev-vdW-DF2, 0.48 eV (56%) in RPBE. Of 5 differences over 0.3 eV between those cases, r²SCAN+rVV10 had the right sign in 3, and was off by 0.45 eV (55%) on average. One reference was measured in supercritical CO₂, and one is our slope through two measured rates. No barrier of a metal precursor, or on a nitride, was checked. As a rough test of energies, one molecule's ligand exchanges in r²SCAN+rVV10 released this share of a whole cycle's measured heat, which includes the film's condensation: 72% for Al₂O₃. RPBE has no dispersion term, so can put a state that dispersion binds, as it does a large adsorbed molecule, far too high. The methods' agreement is therefore also counted without it."], "members": [{"member": "Hf", "note": "Its own record lists a doubt. Its step draws two distant sites together, and its energies may be far lower at a closer pair. It lies at whichever site of one amorphous patch its own search chose, so a difference from another member can be that of their sites.", "r²SCAN+rVV10": 0.98, "HSE06-D3(BJ)": 1.01, "rev-vdW-DF2": 0.88, "RPBE": 0.82, "ωB97M-V": 1.09}, {"member": "Ti", "note": "Its own record lists a doubt. Its step draws two distant sites together, and its energies may be far lower at a closer pair. It lies at whichever site of one amorphous patch its own search chose, so a difference from another member can be that of their sites.", "r²SCAN+rVV10": 0.79, "HSE06-D3(BJ)": 0.76, "rev-vdW-DF2": 0.71, "RPBE": 0.42, "ωB97M-V": 0.9}], "agreement": {"margin": 0.03, "all methods but RPBE": {"on_each_member's_sign": {"agree": 2, "disagree": 0}, "on_each_pair's_order": {"agree": 1, "disagree": 0}}, "all methods": {"on_each_member's_sign": {"agree": 2, "disagree": 0}, "on_each_pair's_order": {"agree": 1, "disagree": 0}}, "HSE06-D3(BJ) against r²SCAN+rVV10": {"on_each_member's_sign": {"agree": 2, "disagree": 0}, "on_each_pair's_order": {"agree": 1, "disagree": 0}, "mean_difference": 0.0, "mean_absolute_difference_as_percent_of_the_mean_size": 3.4, "mean_absolute_difference_in_changes_between_members_as_percent_of_their_mean_size": 31.6}, "rev-vdW-DF2 against r²SCAN+rVV10": {"on_each_member's_sign": {"agree": 2, "disagree": 0}, "on_each_pair's_order": {"agree": 1, "disagree": 0}, "mean_difference": -0.09, "mean_absolute_difference_as_percent_of_the_mean_size": 10.2, "mean_absolute_difference_in_changes_between_members_as_percent_of_their_mean_size": 10.5}, "ωB97M-V against r²SCAN+rVV10": {"on_each_member's_sign": {"agree": 2, "disagree": 0}, "on_each_pair's_order": {"agree": 1, "disagree": 0}, "mean_difference": 0.11, "mean_absolute_difference_as_percent_of_the_mean_size": 12.4, "mean_absolute_difference_in_changes_between_members_as_percent_of_their_mean_size": 0.0}, "RPBE against r²SCAN+rVV10": {"on_each_member's_sign": {"agree": 2, "disagree": 0}, "on_each_pair's_order": {"agree": 1, "disagree": 0}, "mean_difference": -0.265, "mean_absolute_difference_as_percent_of_the_mean_size": 29.9, "mean_absolute_difference_in_changes_between_members_as_percent_of_their_mean_size": 110.5}}}, {"quantity": "the largest rise on the whole way from the reactants to the products, any desorption included, in eV", "methods_and_checks": ["Plane-wave PAW DFT on slabs in the DFT code, with no zero-point terms. A learned potential proposed the structures, r²SCAN+rVV10 converged them, and any other method is a single point on those. This sort of step missed our check against measurements. Against 4 measured apparent activation energies, of silanes with silica's OH and of water with Al–CH₃, with zero-point terms added, r²SCAN+rVV10 was off by 0.27 eV on average (31% of their mean size), and too low in 2. On the same structures the error was 0.26 eV (30%) in HSE06-D3(BJ), 0.28 eV (33%) in rev-vdW-DF2, 0.48 eV (56%) in RPBE. Of 5 differences over 0.3 eV between those cases, r²SCAN+rVV10 had the right sign in 3, and was off by 0.45 eV (55%) on average. One reference was measured in supercritical CO₂, and one is our slope through two measured rates. No barrier of a metal precursor, or on a nitride, was checked. As a rough test of energies, one molecule's ligand exchanges in r²SCAN+rVV10 released this share of a whole cycle's measured heat, which includes the film's condensation: 72% for Al₂O₃. RPBE has no dispersion term, so can put a state that dispersion binds, as it does a large adsorbed molecule, far too high. The methods' agreement is therefore also counted without it."], "members": [{"member": "Hf", "note": "Its own record lists a doubt. Its step draws two distant sites together, and its energies may be far lower at a closer pair. It lies at whichever site of one amorphous patch its own search chose, so a difference from another member can be that of their sites.", "r²SCAN+rVV10": 1.15, "HSE06-D3(BJ)": 1.13, "rev-vdW-DF2": 0.96, "RPBE": 0.82, "ωB97M-V": 1.15}, {"member": "Ti", "note": "Its own record lists a doubt. Its step draws two distant sites together, and its energies may be far lower at a closer pair. It lies at whichever site of one amorphous patch its own search chose, so a difference from another member can be that of their sites.", "r²SCAN+rVV10": 0.79, "HSE06-D3(BJ)": 0.76, "rev-vdW-DF2": 0.71, "RPBE": 0.42, "ωB97M-V": 0.9}], "agreement": {"margin": 0.03, "all methods but RPBE": {"on_each_member's_sign": {"agree": 2, "disagree": 0}, "on_each_pair's_order": {"agree": 1, "disagree": 0}}, "all methods": {"on_each_member's_sign": {"agree": 2, "disagree": 0}, "on_each_pair's_order": {"agree": 1, "disagree": 0}}, "HSE06-D3(BJ) against r²SCAN+rVV10": {"on_each_member's_sign": {"agree": 2, "disagree": 0}, "on_each_pair's_order": {"agree": 1, "disagree": 0}, "mean_difference": -0.025, "mean_absolute_difference_as_percent_of_the_mean_size": 2.6, "mean_absolute_difference_in_changes_between_members_as_percent_of_their_mean_size": 2.8}, "rev-vdW-DF2 against r²SCAN+rVV10": {"on_each_member's_sign": {"agree": 2, "disagree": 0}, "on_each_pair's_order": {"agree": 1, "disagree": 0}, "mean_difference": -0.135, "mean_absolute_difference_as_percent_of_the_mean_size": 13.9, "mean_absolute_difference_in_changes_between_members_as_percent_of_their_mean_size": 30.6}, "ωB97M-V against r²SCAN+rVV10": {"on_each_member's_sign": {"agree": 2, "disagree": 0}, "on_each_pair's_order": {"agree": 1, "disagree": 0}, "mean_difference": 0.055, "mean_absolute_difference_as_percent_of_the_mean_size": 5.7, "mean_absolute_difference_in_changes_between_members_as_percent_of_their_mean_size": 30.6}, "RPBE against r²SCAN+rVV10": {"on_each_member's_sign": {"agree": 2, "disagree": 0}, "on_each_pair's_order": {"agree": 1, "disagree": 0}, "mean_difference": -0.35, "mean_absolute_difference_as_percent_of_the_mean_size": 36.1, "mean_absolute_difference_in_changes_between_members_as_percent_of_their_mean_size": 11.1}}}, {"quantity": "the reaction energy, in eV", "methods_and_checks": ["Plane-wave PAW DFT on slabs in the DFT code, with no zero-point terms. A learned potential proposed the structures, r²SCAN+rVV10 converged them, and any other method is a single point on those. This sort of step missed our check against measurements. Against 4 measured apparent activation energies, of silanes with silica's OH and of water with Al–CH₃, with zero-point terms added, r²SCAN+rVV10 was off by 0.27 eV on average (31% of their mean size), and too low in 2. On the same structures the error was 0.26 eV (30%) in HSE06-D3(BJ), 0.28 eV (33%) in rev-vdW-DF2, 0.48 eV (56%) in RPBE. Of 5 differences over 0.3 eV between those cases, r²SCAN+rVV10 had the right sign in 3, and was off by 0.45 eV (55%) on average. One reference was measured in supercritical CO₂, and one is our slope through two measured rates. No barrier of a metal precursor, or on a nitride, was checked. As a rough test of energies, one molecule's ligand exchanges in r²SCAN+rVV10 released this share of a whole cycle's measured heat, which includes the film's condensation: 72% for Al₂O₃. RPBE has no dispersion term, so can put a state that dispersion binds, as it does a large adsorbed molecule, far too high. The methods' agreement is therefore also counted without it."], "members": [{"member": "Hf", "note": "Its own record lists a doubt. Its step draws two distant sites together, and its energies may be far lower at a closer pair. It lies at whichever site of one amorphous patch its own search chose, so a difference from another member can be that of their sites.", "r²SCAN+rVV10": 1.15, "HSE06-D3(BJ)": 1.13, "rev-vdW-DF2": 0.96, "RPBE": 0.18, "ωB97M-V": 1.15}, {"member": "Ti", "note": "Its own record lists a doubt. Its step draws two distant sites together, and its energies may be far lower at a closer pair. It lies at whichever site of one amorphous patch its own search chose, so a difference from another member can be that of their sites.", "r²SCAN+rVV10": 0.67, "HSE06-D3(BJ)": 0.63, "rev-vdW-DF2": 0.52, "RPBE": -0.21, "ωB97M-V": 0.59}], "agreement": {"margin": 0.03, "all methods but RPBE": {"on_each_member's_sign": {"agree": 2, "disagree": 0}, "on_each_pair's_order": {"agree": 1, "disagree": 0}}, "all methods": {"on_each_member's_sign": {"agree": 1, "disagree": 1}, "on_each_pair's_order": {"agree": 1, "disagree": 0}}, "HSE06-D3(BJ) against r²SCAN+rVV10": {"on_each_member's_sign": {"agree": 2, "disagree": 0}, "on_each_pair's_order": {"agree": 1, "disagree": 0}, "mean_difference": -0.03, "mean_absolute_difference_as_percent_of_the_mean_size": 3.3, "mean_absolute_difference_in_changes_between_members_as_percent_of_their_mean_size": 4.2}, "rev-vdW-DF2 against r²SCAN+rVV10": {"on_each_member's_sign": {"agree": 2, "disagree": 0}, "on_each_pair's_order": {"agree": 1, "disagree": 0}, "mean_difference": -0.17, "mean_absolute_difference_as_percent_of_the_mean_size": 18.7, "mean_absolute_difference_in_changes_between_members_as_percent_of_their_mean_size": 8.3}, "ωB97M-V against r²SCAN+rVV10": {"on_each_member's_sign": {"agree": 2, "disagree": 0}, "on_each_pair's_order": {"agree": 1, "disagree": 0}, "mean_difference": -0.04, "mean_absolute_difference_as_percent_of_the_mean_size": 4.4, "mean_absolute_difference_in_changes_between_members_as_percent_of_their_mean_size": 16.7}, "RPBE against r²SCAN+rVV10": {"on_each_member's_sign": {"agree": 1, "disagree": 1}, "on_each_pair's_order": {"agree": 1, "disagree": 0}, "mean_difference": -0.925, "mean_absolute_difference_as_percent_of_the_mean_size": 101.6, "mean_absolute_difference_in_changes_between_members_as_percent_of_their_mean_size": 18.7}}}]}